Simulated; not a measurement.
{"series": "decomposition of an adsorbed fragment, as the reaction changes (crystal: Si; face: (001)-2×1; cover of the other sites: none; site: the two atoms of one dimer; other atom's group: H; strain: strained by +1.5% in its plane)", "what_changes": "the reaction", "about": "These values are gathered from the members' own records, and the series may have further members that aren't given here. A pair of members is compared in the methods that have both. The methods disagree on it if two put it in opposite orders, each by more than any stated margin, and it's otherwise too close to tell if one is within that margin. Signs are counted likewise. A percentage is null where the mean size is within the margin. Agreement between methods doesn't show that they're right.", "quantities": [{"quantity": "the barrier from the lowest earlier minimum on the surface to the saddle, in eV"}, {"quantity": "the largest rise on the whole way from the reactants to the products, any desorption included, in eV"}, {"quantity": "the reaction energy, in eV", "methods_and_checks": ["Plane-wave PAW DFT on slabs in the DFT code, with no zero-point terms. A learned potential proposed the structures, r²SCAN+rVV10 converged them, and any other method is a single point on those. This sort of step missed our check against measurements. Against a barrier that we estimated from the measured lifetime of SiH₃ on Si(001) and an assumed prefactor, with zero-point terms added and the lowest of our mechanisms, r²SCAN+rVV10 was 0.34 eV too low (36% of its size). On the same structures the error was 0.34 eV (37%) in HSE06-D3(BJ), 0.53 eV (56%) in rev-vdW-DF2, 0.40 eV (43%) in RPBE. RPBE has no dispersion term, so can put a state that dispersion binds, as it does a large adsorbed molecule, far too high. The methods' agreement is therefore also counted without it."], "members": [{"member": "BH₂* → BH* + H*, at the two atoms of one dimer (Si–BH₂ and Si–H)", "note": "Its own record lists a doubt. In one of its states a bare dimer is flat, and the methods disagree on what that costs.", "r²SCAN+rVV10": -0.85, "HSE06-D3(BJ)": -0.78, "rev-vdW-DF2": -0.71, "RPBE": -0.74}, {"member": "GeH₃* → GeH₂* + H*, at the two atoms of one dimer (Si–GeH₃ and Si–H)", "r²SCAN+rVV10": -1.01, "HSE06-D3(BJ)": -0.93, "rev-vdW-DF2": -0.91, "RPBE": -0.84}, {"member": "PH₂* → PH* + H*, at the two atoms of one dimer (Si–PH₂ and Si–H)", "note": "Its own record lists a doubt. In one of its states a bare dimer is flat, and the methods disagree on what that costs.", "r²SCAN+rVV10": -0.63, "HSE06-D3(BJ)": -0.54, "rev-vdW-DF2": -0.52, "RPBE": -0.42}, {"member": "SiH₃* → SiH₂* + H*, at the two atoms of one dimer (Si–SiH₃ and Si–H)", "note": "Its own record lists a doubt. In one of its states a bare dimer is flat, and the methods disagree on what that costs.", "r²SCAN+rVV10": -0.88, "HSE06-D3(BJ)": -0.81, "rev-vdW-DF2": -0.73, "RPBE": -0.65}], "agreement": {"margin": 0.03, "all methods but RPBE": {"on_each_member's_sign": {"agree": 4, "disagree": 0}, "on_each_pair's_order": {"agree": 5, "disagree": 0, "too_close_to_tell": 1}}, "all methods": {"on_each_member's_sign": {"agree": 4, "disagree": 0}, "on_each_pair's_order": {"agree": 5, "disagree": 0, "too_close_to_tell": 1}}, "HSE06-D3(BJ) against r²SCAN+rVV10": {"on_each_member's_sign": {"agree": 4, "disagree": 0}, "on_each_pair's_order": {"agree": 5, "disagree": 0, "too_close_to_tell": 1}, "mean_difference": 0.0775, "mean_absolute_difference_as_percent_of_the_mean_size": 9.2, "mean_absolute_difference_in_changes_between_members_as_percent_of_their_mean_size": 6.0}, "rev-vdW-DF2 against r²SCAN+rVV10": {"on_each_member's_sign": {"agree": 4, "disagree": 0}, "on_each_pair's_order": {"agree": 5, "disagree": 0, "too_close_to_tell": 1}, "mean_difference": 0.125, "mean_absolute_difference_as_percent_of_the_mean_size": 14.8, "mean_absolute_difference_in_changes_between_members_as_percent_of_their_mean_size": 15.4}, "RPBE against r²SCAN+rVV10": {"on_each_member's_sign": {"agree": 4, "disagree": 0}, "on_each_pair's_order": {"agree": 5, "disagree": 0, "too_close_to_tell": 1}, "mean_difference": 0.18, "mean_absolute_difference_as_percent_of_the_mean_size": 21.4, "mean_absolute_difference_in_changes_between_members_as_percent_of_their_mean_size": 34.2}}}]}